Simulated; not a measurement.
{"formula": "MgCdTe2", "space_group": "P-4m2", "property": "band gap", "method": {"name": "HSE06, without phonons or spin–orbit coupling, but for the values that name the coupling", "program": "dft", "known_error": "In our tests on 150 semiconductors to which it gave 1 to 4 eV, HSE06 missed the measured gap by 0.3 eV on average, and was up to about 1 eV too narrow in ionic ones."}, "notes": ["The change that spin–orbit coupling makes to the gap is from HSE06 made self-consistent with it.", "In our tests on 16 gaps under 4 eV, HSE06 with the coupling was 0.2 eV narrower than measured on average, and it can be 1 eV narrower in an ionic crystal."], "structure": {"cell": {"a": 4.589, "c": 6.454}, "sites": [["Mg", "1a", 0, 0, 0], ["Cd", "1c", 0.5, 0.5, 0.5], ["Te", "2g", 0, 0.5, 0.2445]], "relaxed_in": "r²SCAN+rVV10", "starting_structure": "a calculated one from the Materials Project"}, "values": {"band_gap_eV": 2.37, "gap_type": "direct", "valence_top_at": "Γ", "conduction_bottom_at": "Γ", "least_direct_gap_eV": 2.37, "band_gap_with_spin_orbit_eV": 2.08, "least_direct_gap_with_spin_orbit_eV": 2.08}, "ground_state": {"method": "r²SCAN+rVV10", "program": "dft", "energy_above_hull_meV_per_atom": 3, "band_gap_eV": 2.01, "band_gap_with_spin_orbit_eV": 1.76, "magnetic_order": "none"}, "run_times": {"this_property": ["HSE06 single point with band energies (4 atoms, 64 k-points, bands at 1 k-point): 10 s on 16 vCPUs (AMD EPYC).", "HSE06 single point (4 atoms, 32 k-points): 8 s on 16 vCPUs (Intel Xeon).", "HSE06+SOC single point (4 atoms, 32 k-points): 32 s on 16 vCPUs (Intel Xeon).", "Together these used 13 vCPU-minutes."]}}